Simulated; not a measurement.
{"material": "NiAl₃ with Pt on 4 of 8 Ni sites", "family": "alloyed compounds of solder joints and wire bonds", "design": {"compound": "NiAl3", "pad_additive": "Pt", "pad_percent": 50, "solder_additive": "none", "solder_percent": 30}, "formula": "NiPtAl6", "started_from": "a structure of the plain compound from a list of calculated crystals, which a learned potential may have relaxed", "space_group_of_that_start": "Pnma", "method": "r²SCAN, at 0 K, with the cell and atoms relaxed and without spin–orbit coupling", "check_against_measurements": {"summary": "For plain compounds the change of volume passed its check against diffraction, where differences between two missed by 1.6 percentage points (root mean square, 106 crystals), or 2.1 for those of Fe and Co (19). So did an additive's effect on it in alloys without Fe or Co, missing by 0.8 in 10 series. The heat was compared with calorimetry on 52 crystals, and on 11 additions, whose effects it missed by 3.7 kJ for each mole of atoms, against a bar of 2.5, and the energy above rivals is unchecked.", "properties": {"change of volume": {"bar": "missed, with an error in an additive's effect of 1.01 percentage points in alloys with Fe or Co, the only ones that missed, against a bar of 1 and 1.7 for predicting no change", "least_change_taken_as_resolved": "2.2 percentage points"}, "heat of reaction": {"bar": "missed, with an error in a change of 11 kJ for each mole of atoms, against a bar of 8 and 27 for predicting no change", "least_change_taken_as_resolved": "11.1 kJ/mol of atoms"}}}, "warnings": "The compound is in the lowest of the ordered structures that were tried, which isn't always the one that is known, and it may form only when hot or under pressure. Most measured compounds of Cu, Ni, Fe and Co give out more heat than is calculated, so a positive heat needn't mean that one doesn't form. The rivals are the elements and a list of binary compounds, calculated in the same way, with no solid solutions or ternary compounds. Phonons aren't tested.", "volume_change_on_forming_from_the_solid_elements_percent": 1.15, "heat_of_formation_kJ_per_mole_of_atoms": -53.04, "energy_above_its_rivals_kJ_per_mole_of_atoms": 2.29, "rivals_lowest_mixture_by_shares_of_the_atoms": {"Al": 0.047, "NiAl3": 0.5, "Pt8Al21": 0.453}, "largest_move_of_an_atom_on_relaxing_angstrom": 0.11, "largest_strain_of_the_cells_shape_percent": 0.6, "passes_the_test_of_stability": true, "test_of_stability": "On relaxing, no atom moves by over 0.6 Å and the cell's shape strains by at most 12%. The crystal also lies at most 5 kJ for each mole of atoms above its rivals, or, if the compound without additives already lies above its own rivals, at most 5 kJ more than that.", "volume_cubic_angstrom_per_atom": 15.334, "density_g_per_cm3": 5.627, "structure_before_relaxing": {"cell_angstrom": [[7.4775, 0.0, 0.0], [0.0, 4.8932, 0.0], [0.0, 0.0, 6.7256]], "symbols": ["Al", "Al", "Al", "Al", "Al", "Al", "Al", "Al", "Al", "Al", "Al", "Al", "Ni", "Ni", "Pt", "Pt"], "fractional_positions": [[0.0, 0.66627, 0.00602], [0.19468, 0.10991, 0.16926], [0.80532, 0.10991, 0.16926], [0.30532, 0.60991, 0.33074], [0.19468, 0.89009, 0.66926], [0.69468, 0.39009, 0.83074], [0.80532, 0.89009, 0.66926], [0.30532, 0.39009, 0.83074], [0.69468, 0.60991, 0.33074], [0.0, 0.33373, 0.50602], [0.5, 0.83373, 0.99398], [0.5, 0.16627, 0.49398], [0.0, 0.19723, 0.8685], [0.0, 0.80277, 0.3685], [0.5, 0.30277, 0.1315], [0.5, 0.69723, 0.6315]]}, "structure_after_relaxing": {"cell_angstrom": [[7.5113, 0.0, 0.0], [0.0, 4.8819, 0.0], [0.0, 0.0, 6.6907]], "symbols": ["Al", "Al", "Al", "Al", "Al", "Al", "Al", "Al", "Al", "Al", "Al", "Al", "Ni", "Ni", "Pt", "Pt"], "fractional_positions": [[-0.0, 0.67045, 0.00084], [0.18671, 0.10221, 0.16778], [0.81329, 0.10221, 0.16778], [0.29083, 0.60673, 0.33035], [0.18671, 0.89779, 0.66778], [0.70917, 0.39327, 0.83035], [0.81329, 0.89779, 0.66778], [0.29083, 0.39327, 0.83035], [0.70917, 0.60673, 0.33035], [0.0, 0.32955, 0.50084], [0.5, 0.8156, 1.00355], [0.5, 0.1844, 0.50355], [0.0, 0.19668, 0.87007], [-0.0, 0.80332, 0.37007], [0.5, 0.29941, 0.12929], [0.5, 0.70059, 0.62929]]}, "additives_sites": "One ordered arrangement, the lowest that the learned potential PET-MAD found on relaxing candidates. It also gave the starting volume.", "unused_percentage": "Where the design's additive is \"none\", nothing is added, and the percentage beside it has no effect.", "run_times": ["search of arrangements with the learned potential PET-MAD (32 atoms): 94 s on 16 vCPUs (AMD EPYC).", "r²SCAN relaxation of the cell, 2 runs (16 atoms): 179 to 238 s each on 16 vCPUs (Intel Xeon).", "r²SCAN bands in the DFT code (16 atoms): 32 s on 16 vCPUs (Intel Xeon)."]}